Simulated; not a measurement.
{"formula": "RbPdVS4", "space_group": "I4/mcm", "property": "spin–orbit splittings at the band edges", "method": {"name": "r²SCAN with spin–orbit coupling", "program": "dft", "known_error": "In our tests on 11 semiconductors with no atom heavier than tellurium, r²SCAN's split-off energies were typically 5% under the measured ones (in Carrier and Wei, arXiv:cond-mat/0403409), while its gaps are usually too narrow, and its spin splittings have had only one test against measurement (Sakano et al., arXiv:1205.3005)."}, "notes": ["The bands, and so the gap, were made self-consistent with spin–orbit coupling, with no atom moved.", "The crystal has an inversion, which with time reversal keeps every level twofold, so no band's spins are split.", "Coordinates of k are in the reciprocal axes of the conventional cell.", "The remaining notes are on the crystal's structure and ground state.", "The gap in r²SCAN+rVV10 is typically 20 to 30% too narrow, by our tests."], "values": {"r²SCAN_gap_without_the_coupling_eV": 1.39, "r²SCAN_gap_with_the_coupling_eV": 1.38, "valence_top_at": "zone-boundary point k = (0, 0, 1)", "conduction_bottom_at": "zone-boundary point k = (0.5, 0.5, 0)", "valence_spin_splitting_meV": 0, "valence_spin_splitting_coefficient_α_eV_Å": 0, "conduction_spin_splitting_meV": 0, "conduction_spin_splitting_coefficient_α_eV_Å": 0}, "structure": {"cell": {"a": 8.245, "c": 11.448}, "sites": [["Rb", "4a", 0, 0, 0.25], ["Pd", "4d", 0, 0.5, 0], ["V", "4b", 0, 0.5, 0.25], ["S", "16l", 0.1477, 0.6477, 0.1375]], "relaxed_in": "r²SCAN+rVV10", "starting_structure": "a calculated one from the Open Quantum Materials Database"}, "ground_state": {"method": "r²SCAN+rVV10", "program": "dft", "energy_above_hull_meV_per_atom": 0, "magnetic_order": "none"}, "notes_on_the_results": {"notes": ["Without the coupling, neither edge is a threefold level that lies clear of the other bands, so no split-off energy is given."]}, "run_times": {"this_property": ["r²SCAN single point, 2 runs (14 atoms): 10 s (3×3×3 k-mesh) and 18 s (5×5×5 k-mesh) on 4 vCPUs (Intel Xeon).", "r²SCAN single point with band energies, 3 runs (14 atoms, 3×3×3 k-mesh): from 16 s (bands at 15 k-points) to 22 s (bands at 37 k-points) on 4 vCPUs (Intel Xeon), summing to 59 s.", "r²SCAN+SOC single point with band energies (14 atoms, 3×3×3 k-mesh, with a search for the band edges over many further k-points): 8 s on 16 vCPUs (AMD EPYC).", "Together these used 7.9 vCPU-minutes."]}}